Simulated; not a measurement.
{"formula": "Mo2Mn3Ni", "space_group": "P6_3/mmc", "property": "magnetic moments under pressure", "method": {"name": "r²SCAN, from cells of slightly less and more volume with the shape and atoms relaxed, at 0 K", "program": "dft", "known_error": "In our tests of r²SCAN on three strongly magnetic metals, the net moment's fall with pressure was within 12% of the measured one in two of them, but three times too small in YFe₂, and in 29 crystals whose d ln m/d ln V was 1 or more, another meta-GGA found no magnetic order in half, and typically differed by a factor of two in the rest."}, "notes": ["r²SCAN can give V, Cr or Mn moments that are too large, or that the real metal lacks, and may then make it far too soft. In one test, on ten metals in which a third or more of the atoms were of those elements and had at least 1 μB, three bulk moduli were 24 to 43% below the measured ones, and the rest within 18%.", "The remaining notes are on the crystal's structure and ground state.", "A non-collinear magnetic order, of which none was calculated, may be lower.", "r²SCAN can give a metal moments that are too large, or that the real one lacks, and can choose the wrong order."], "caution": "The crystal's structure or ground state is in some doubt; see the notes after the results.", "values": {"log_moment_slope_with_log_volume": 1.6, "hydrostatic_bulk_modulus_GPa": 155}, "structure": {"cell": {"a": 4.852, "c": 7.817}, "sites": [["Mo", "4f", "1/3", "2/3", 0.0653], ["Mn", "6h", 0.8297, 0.6594, 0.25], ["Ni", "2a", 0, 0, 0]], "relaxed_in": "r²SCAN", "starting_structure": "a calculated one from the Alexandria database"}, "ground_state": {"method": "r²SCAN", "program": "dft", "energy_above_hull_meV_per_atom": 153, "magnetic_order": "antiferromagnetic"}, "notes_on_the_results": {"notes": ["With 2% less and more volume (steps of 0.02 in ln V), and the shape and atoms relaxed, in the same magnetic order, the pressure changes by +3.21 and −2.99 GPa, which is a bulk modulus of 155 GPa. Each 1% of volume changes a by 0.40% and c by 0.20%.", "The integral of the spin density's size, which is 1.70 μB per atom, changes by −3.35% when squeezed and by +3.06% when stretched, so d ln m/d ln V is 1.60.", "The remaining notes are on the crystal's structure and ground state.", "In its magnetic order, a distortion strains the crystal by up to 0.8% and shifts atoms by up to 0.09 Å, which is averaged out in the structure that is given."]}, "run_times": {"this_property": ["r²SCAN relaxation in a fixed cell, 7 runs (24 atoms, 300 k-points, spin-polarised): from 50 s (1 step) to 6.5 min (5 steps) on 16 vCPUs, summing to 24 min."]}}